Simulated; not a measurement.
{"formula": "RuPdPt6", "space_group": "P4/mmm", "property": "relaxed structure and formation energy", "method": {"name": "r²SCAN", "program": "dft", "known_error": "On alloys and other crystals with few anions or none in our tests, it missed measured formation enthalpies by 0.05 eV per atom and volumes by 1.5% on average. Its competing phases and elements may have used any of our builds. Put on one zero, their energies agreed within 0.13 meV per atom in nine of ten, but about one magnetic run in fifty ended in another state."}, "notes": ["A learned potential took the relaxation's first steps, and DFT finished it. No distortion of lower symmetry was looked for, except any that an order of spins or orbitals brings, so the crystal may be unstable against one.", "The values with spin–orbit coupling rest on a further run, with no atom moved and the spins started along c. All the others leave it out.", "The hull is built from a list of measured and predicted phases of these elements, in the same method. Most of those were relaxed by a learned potential and then loosely by DFT, which in a few left the potential's cell as it was.", "In our tests the cohesive energies of 22 transition metals missed by 0.4 eV per atom on average, and a compound carries its elements' errors in proportion.", "The states at the Fermi level are averaged over about 0.1 eV.", "A label such as Pt1 counts that element's sites, in the structure's order.", "The formation energy is relative to hcp Ru, fcc Pd (ferromagnetic in r²SCAN, unlike the real metal; the moments lower that metal by about 10 meV per Pd atom) and fcc Pt.", "Our list of phases has no other structure of this formula, so none was compared.", "The magnetic orders were compared without spin–orbit coupling, which is strong on Ru, and can change which is lowest.", "r²SCAN can give a metal moments that are too large, or that the real one lacks, and can choose the wrong order."], "values": {"formation_energy_eV_per_atom": -0.017, "energy_above_hull_meV_per_atom": 7, "cohesive_energy_eV_per_atom": 5.58, "band_gap_eV": 0.0, "states_at_fermi_level_per_eV_per_atom": 1.4, "unenhanced_sommerfeld_coefficient_mJ_per_K2_per_mol_of_atoms": 3.31, "density_g_per_cm3": 18.95, "volume_Å3_per_atom": 15.09, "magnetic_order": "antiferromagnetic", "kind_of_order_is_decided_in_this_method": true, "net_moment_μB_per_formula_unit": 0.0, "formation_energy_with_spin_orbit_eV_per_atom": -0.016, "band_gap_with_spin_orbit_eV": 0.0, "states_at_fermi_level_with_spin_orbit_per_eV_per_atom": 1.43, "dimensions_of_bonding": 3, "is_polar": false, "nearest_neighbours_Å": {"Pt–Pt": 2.75, "Ru–Pt": 2.75, "Pd–Pt": 2.78}, "neighbours": {"Ru": "12 Pt (8 at 2.75 and 4 at 2.78 Å) [cuboctahedron]", "Pd": "12 Pt (4 at 2.78 and 8 at 2.80 Å) [cuboctahedron]", "Pt1": "8 Pt at 2.75 Å and 4 Ru at 2.78 Å [cuboctahedron]", "Pt2": "4 Pd at 2.78 Å and 8 Pt at 2.80 Å [cuboctahedron]", "Pt3": "2 Ru at 2.75 Å, 8 Pt (2 at 2.75, 4 at 2.78 and 2 at 2.80 Å) and 2 Pd at 2.80 Å [cuboctahedron]"}, "shortest_distances_of_other_pairs_Å": {"Ru–Pd": 3.92, "Ru–Ru": 3.93, "Pd–Pd": 3.93}, "lowest_mixture_of_other_formulas": [{"formula": "PdPt3", "space_group": "Cmmm", "share_of_atoms": 0.5, "formation_energy_eV_per_atom": -0.03, "structure_is_from": "Alexandria"}, {"formula": "RuPt", "space_group": "P4/nmm", "share_of_atoms": 0.25, "formation_energy_eV_per_atom": -0.037, "structure_is_from": "Alexandria"}, {"formula": "Pt", "share_of_atoms": 0.25}], "energy_above_that_mixture_meV_per_atom": 7}, "structure": {"cell": {"a": 3.925, "c": 7.835}, "sites": [["Ru", "1a", 0, 0, 0], ["Pd", "1b", 0, 0, 0.5], ["Pt", "1c", 0.5, 0.5, 0], ["Pt", "1d", 0.5, 0.5, 0.5], ["Pt", "4i", 0, 0.5, 0.2456]], "relaxed_in": "r²SCAN", "before_relaxation": {"source": "a calculated one from the Alexandria database", "space_group": "P4/mmm", "cell": {"a": 3.955, "c": 7.86}, "sites": [["Ru", "1a", 0, 0, 0], ["Pd", "1b", 0, 0, 0.5], ["Pt", "1c", 0.5, 0.5, 0], ["Pt", "1d", 0.5, 0.5, 0.5], ["Pt", "4i", 0, 0.5, 0.2445]]}}, "run_times": {"relaxation_and_ground_state": ["The learned potential PET-MAD, first guess at the structure, which DFT may not use (8 atoms): 10 s on 4 vCPUs (Intel Xeon).", "r²SCAN single point, 12 runs: from 7 s (8 atoms, 294 k-points, light settings) to 43 s (8 atoms, 800 k-points, spin-polarised) on 4 vCPUs (AMD EPYC), summing to 4.7 min.", "r²SCAN single point, 4 runs (16 atoms, spin-polarised): from 13 s (150 k-points, light settings) to 30 s (400 k-points) on 16 vCPUs (AMD EPYC), summing to 72 s.", "r²SCAN relaxation, 4 runs (spin-polarised): from 13 s (8 atoms, 294 k-points, 5 steps) to 52 s (16 atoms, 400 k-points, 4 steps) on 16 vCPUs (AMD EPYC), summing to 1.8 min.", "r²SCAN single point with band energies (16 atoms, 400 k-points, bands at 190 k-points, spin-polarised): 66 s on 16 vCPUs (AMD EPYC).", "r²SCAN single point with density of states (16 atoms, 72 k-points, 576-point k-mesh for the density of states, spin-polarised): 31 s on 16 vCPUs (AMD EPYC).", "r²SCAN+SOC single point with density of states (16 atoms, 72 k-points, 576-point k-mesh for the density of states): 84 s on 16 vCPUs (AMD EPYC).", "Together these used 1.9 vCPU-hours."]}}